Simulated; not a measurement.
{"formula": "Ca3SiN3H", "space_group": "C2/c", "property": "band gap", "method": {"name": "HSE06, without phonons or spin–orbit coupling, but for the values that name the coupling", "program": "dft", "known_error": "In our tests on 150 semiconductors to which it gave 1 to 4 eV, HSE06 missed the measured gap by 0.3 eV on average, and was up to about 1 eV too narrow in ionic ones."}, "notes": ["HSE06's band edges were sought on its k-mesh, at points where the ground state's bands lie at or near their edges, and where its own levels pointed to a narrower gap. So a place that symmetry doesn't fix is usually taken from those bands, and is only rough.", "Coordinates of k are in the reciprocal axes of the conventional cell."], "structure": {"cell": {"a": 5.224, "b": 10.411, "c": 16.331, "beta": 91.37}, "sites": [["Ca", "8f", 0.2352, 0.0103, 0.313], ["Ca", "8f", 0.2349, 0.3142, 0.8694], ["Ca", "8f", 0.2403, 0.3934, 0.4749], ["Si", "8f", 0.2365, 0.3032, 0.3105], ["N", "4e", 0, 0.2297, 0.25], ["N", "4e", 0, 0.7926, 0.25], ["N", "8f", 0.1977, 0.4658, 0.3352], ["N", "8f", 0.2366, 0.2943, 0.6027], ["H", "8f", 0.2354, 0.1041, 0.9702]], "relaxed_in": "r²SCAN", "starting_structure": "a calculated one from the Open Quantum Materials Database"}, "values": {"band_gap_eV": 3.53, "gap_type": "indirect", "valence_top_at": "near k = (0.12, 1, −0.11)", "conduction_bottom_at": "near k = (0.55, 0, 0.13)", "least_direct_gap_eV": 3.66, "least_direct_gap_at": "near k = (0.55, 0, −0.09)", "band_gap_with_spin_orbit_eV": 3.53}, "ground_state": {"method": "r²SCAN", "program": "dft", "energy_above_hull_meV_per_atom": 0, "band_gap_eV": 2.84, "magnetic_order": "none"}, "notes_on_the_results": {"notes": ["Spin–orbit coupling doesn't change the gap in r²SCAN on this structure, and so is taken not to change HSE06's."]}, "run_times": {"this_property": ["HSE06 single point with band energies (32 atoms, 30 k-points, bands at 7 k-points): 27 s on 16 vCPUs (AMD EPYC).", "r²SCAN+SOC single point with band energies (32 atoms, 24 k-points, with a search for the band edges over many further k-points): 24 s on 16 vCPUs (AMD EPYC).", "Together these used 14 vCPU-minutes.", "Of these, the runs added for a study of the band edges with spin–orbit coupling (methods run: r²SCAN+SOC) used 6.4 vCPU-minutes.", "A calculation may also rest on runs that weren't added for it."]}}